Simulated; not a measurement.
{"formula": "Sc2In4O9", "space_group": "P-3c1", "property": "point defect", "of": {"defect": "In vacancy", "site": ["In", "4d", "1/3", "2/3", 0.0233]}, "method": {"name": "r²SCAN supercell at one k-point, searched from several starting structures in PBEsol, corrected for its size, and set against HSE06's band edges", "program": "VASP 6.6.1, with our DFT code for the band edges and the permittivity, and pydefect 0.10.1 for the correction", "known_error": "This sort of defect wasn't checked systematically, but donors' levels deeper than 0.1 eV were 0.4 eV from measured ones on average, and anion vacancies' 0.6 eV, and localised holes were up to 0.8 eV too deep; formation energies were 0.5 eV off for Schottky and Frenkel pairs, nearly all in halides, and a like calculation of neutral oxygen vacancies was 0.8 eV off."}, "notes": ["At a charge of −1 or above, the vacancy's holes can bond the anions around it in many ways. So further starting structures brought those anions together, or moved one towards the empty site. The most promising new structures, if any, were also relaxed in r²SCAN, and count where it finds them clearly lower. A still lower one isn't ruled out.", "The remaining notes are on the crystal's structure and ground state.", "The gap in r²SCAN is typically 20 to 30% too narrow, by our tests."], "caution": "Some of these results are doubtful; see the notes after them.", "values": {"host_band_gap_eV": 4.01, "stable_charges": [3, 2, 1, -2, -3], "further_charges_may_be_stable": true, "transition_levels": [{"charges": "+3/+2", "above_valence_band_eV": 0.51, "below_conduction_band_eV": 3.5}, {"charges": "+2/+1", "above_valence_band_eV": 1.11, "below_conduction_band_eV": 2.89}, {"charges": "+1/-2", "above_valence_band_eV": null, "below_conduction_band_eV": null}, {"charges": "-2/-3", "above_valence_band_eV": 1.91, "below_conduction_band_eV": 2.1, "kind": "hole localised at the defect"}], "formation_energy_with_fermi_level_at_valence_band_top_eV": {"+3": 2.87, "+2": 3.38, "+1": 4.5, "0": 5.98, "-1": 7.42, "-2": 8.69, "-3": 10.6}, "formation_energy_with_fermi_level_in_mid_gap_eV": 4.58, "growth_for_these_energies": {"favours_the_defect": "most", "chemical_potentials_from_elements_at_0_K_eV": {"In": -2.98}, "in_equilibrium_with": ["the phases into which the crystal would decompose, in its place", "O₂ gas at 1000 K and 1 bar", "solid In₂O₃ from the Materials Project"]}, "opposite_growth": {"chemical_potentials_from_elements_at_0_K_eV": {"In": -0.03}, "in_equilibrium_with": ["the phases into which the crystal would decompose, in its place", "solid In₂O₃ from the Materials Project", "solid InO from Alexandria"], "adds_to_formation_energy_eV": 2.95}, "unpaired_electrons": {"+3": 0, "+2": 1, "+1": 2, "-2": 1, "-3": 0}, "capture_of_a_carrier": {"charge_before": -2, "captures": "electron", "zero_phonon_line_eV": 2.1, "relaxation_energy_eV": 1.14, "mean_phonon_energy_meV": 56, "huang_rhys_factor": 20.5, "classical_barrier_to_nonradiative_capture_eV": 0.2, "emission_peak_if_radiative_eV": 0.96, "emission_width_at_300_K_eV": 0.67}}, "structure": {"cell": {"a": 5.441, "c": 14.524}, "sites": [["Sc", "4c", 0, 0, 0.1448], ["In", "4d", "1/3", "2/3", 0.0233], ["In", "4d", "1/3", "2/3", 0.3096], ["O", "6f", 0.2903, 0, 0.25], ["O", "12g", 0.0359, 0.3604, 0.9161]], "relaxed_in": "r²SCAN", "starting_structure": "a calculated one from the Alexandria database"}, "ground_state": {"method": "r²SCAN", "program": "our DFT code", "energy_above_hull_meV_per_atom": 41, "magnetic_order": "none"}, "notes_on_the_results": {"notes": ["Charges from +3 to −3 were calculated, in a supercell of 120 atoms whose images lie 10.9 Å apart. There, at one mean-value k-point, away from Γ, VASP relaxed 51 defect structures with PBEsol, and then, with r²SCAN, the best at each charge that the defect held. A relaxation stops, often at its first step in the second functional, once it is predicted to gain under 4 meV more in the first or 8 meV in the second, and that gain is counted. One that runs out of steps may have up to 50 meV left. The size correction (after Kumagai and Oba) uses a static permittivity of 13.3 to 15.8 by axis. Of two sites it is on the one that is lowest at a charge of −3, by 0.22 eV in PBEsol. Its other charges were started only there, and on another site its levels may differ.", "Aligned by the mean electrostatic potential, HSE06's valence-band top lies 0.71 eV below r²SCAN's, and its conduction-band bottom 0.23 eV above r²SCAN's, whose gap is 3.07 eV with the supercell's settings. Unless it is said below, a deep level stays put while those edges move, so its depth changes by that edge's shift.", "The level (+1/−2) isn't settled, since if the localised hole comes out too deep, it comes out too near the valence band. The crossing (+1/−3) doesn't depend on that, and lies 1.52 eV above the valence-band top. At the level (−2/−3) the hole is localised on a single O (one with 2 In and 1 Sc neighbours). Its energy is taken from the orbital that it empties, in the distorted cell with that orbital filled, since r²SCAN would spread it out, and moves with the valence-band top from r²SCAN to HSE06.", "At a charge of −3, its 6 nearest O (at first 2.13 to 2.26 Å away) move about 0.2 Å outwards. At a charge of +1, with two unpaired electrons and 74% of the atoms' spin on two O, one O atom nearby moves 2.1 Å, into the empty site, and then has 1 O at 1.30 Å. At a charge of +2, with one unpaired electron and 85% of the atoms' spin on three O, one O atom nearby moves 2.1 Å, into the empty site, and then has 2 O at 1.37 to 1.40 Å. At a charge of +3, one O atom nearby moves 2.3 Å, into the empty site, and then has 2 O at 1.43 Å, while one other O atom moves 1.4 Å, and 4 atoms have between them formed 3 O–O bonds of 1.43 to 1.48 Å. At a charge of −2 the defect has the localised hole. 76% of its orbital is on one O, with 11% on another O nearby. The first O's bond to Sc, of 1.94 Å, lengthens by 0.18 Å, and its 2 bonds to In, of 2.13 Å, lengthen by 0.08 Å.", "At a charge of −1 it or the atoms near it can rearrange, but the best such structure that was found misses being stable by 0.12 eV where it comes nearest: one O atom nearby moves 1.1 Å, and then has 1 O at 1.49 Å, while one other O atom moves 0.6 Å.", "These energies put the crystal 41 meV per atom above its competing phases of other formulas, so it is taken as level with them, which narrows the chemical potentials' range or fixes them.", "At a charge of −2 the defect can capture an electron from the conduction-band bottom, which frees 2.10 eV. The atoms then move, by 2.5 amu^½ Å in mass-weighted distance, and give 1.14 eV to phonons, so the emission peaks at 0.96 eV. Of that relaxation, 0.28 eV is the correction for the cell's size, mostly for the ions' polarisation beyond it. The motion and its forces are only those within the cell. By the forces that set off that motion, the phonons' mean energy is 56 meV, and so the Huang–Rhys factor is 21. That makes the band 0.59 eV wide at half its height in the cold, and 0.67 eV at 300 K. The two states' parabolas cross 0.20 eV up, which is the classical barrier to capture without light. Any error in HSE06's gap passes into these energies. Stiff modes rule the phonons' mean energy, so the Huang–Rhys factor is a lower bound. In our tests in GaN, this method's emission peaks were 0.15 to 0.9 eV too low.", "By this method a hole also traps itself in the perfect crystal, by 0.29 eV, so no more than the rest of its depth binds it to the defect.", "These numbers aren't settled, and are only for information. Counted from the valence-band top, the runs put the level (+1/−2) at 1.40 eV.", "O₂ is taken as no richer than at 1000 K and 1 bar, and all else is at 0 K. With the Fermi level less than 0.48 eV below the conduction-band bottom its energy is below zero, so it would form until it had pushed the Fermi level back.", "The size correction reaches 1.6 eV, so the energy at a charge of −3 is less sure. The level (+3/+2) lies inside r²SCAN's own valence band, and would leave the gap if it moved with that edge to HSE06's. Each charge's spin was chosen at a k-point that splits degenerate levels, and in PBEsol unless another came close there, so a higher one may be the true one. Only the nearest neighbours are listed, so longer bonds may be left out. HSE06 often makes so wide a gap too narrow, by a few tenths of an eV or, in the widest, by over 2 eV, so levels may lie further from one edge or both than is given, and one just inside the true gap may be missed. The edges' error also passes into the formation energies of charged states, and of those with a shallow or localised carrier."]}, "run_times": {"this_property": ["Our DFT code, r²SCAN single point (30 atoms, 36 k-points): 14 s on 4 vCPUs (Intel Xeon).", "Our DFT code, HSE06 single point with band energies (30 atoms, 36 k-points, bands at 2 k-points): 3.5 min on 16 vCPUs (Intel Xeon).", "Our DFT code, r²SCAN single point with band energies (30 atoms, 54 k-points, bands at 4 k-points): 11 s on 4 vCPUs (Intel Xeon 6975P-C).", "Our DFT code, r²SCAN DFPT Γ-point phonons, permittivity and Born charges with their ground state (30 atoms, 36 k-points, further k-points of its own for the field's response): 2.0 min on 16 vCPUs (Intel Xeon).", "pydefect, finite-size charge corrections, 65 runs: 2 to 5 s each on 4 vCPUs, summing to 2.8 min.", "Its runs, timed or not, include those on the perfect crystal, and any on an element, but not those behind its hull of competing phases."]}}